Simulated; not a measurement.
{"formula": "Mn2NiGa", "space_group": "F-43m", "property": "relaxed structure and formation energy", "method": {"name": "r²SCAN", "program": "dft", "known_error": "On magnetic metals in our tests, it missed measured formation enthalpies by 0.08 eV per atom and volumes by 2% on average. Its competing phases and elements may have used any of our builds. Put on one zero, their energies agreed within 0.13 meV per atom in nine of ten, but about one magnetic run in fifty ended in another state."}, "notes": ["A learned potential took the relaxation's first steps, and DFT finished it. No distortion of lower symmetry was looked for, except any that an order of spins or orbitals brings, so the crystal may be unstable against one.", "The hull is built from a list of measured and predicted phases of these elements, in the same method. Most of those were relaxed by a learned potential and then loosely by DFT, which in a few left the potential's cell as it was.", "In our tests the cohesive energies of 22 transition metals missed by 0.4 eV per atom on average, and a compound carries its elements' errors in proportion.", "The states at the Fermi level are averaged over about 0.1 eV.", "A label such as Mn1 counts that element's sites, in the structure's order.", "The formation energy is relative to antiferromagnetic δ-Mn (lower in r²SCAN than its usual form), ferromagnetic fcc Ni and α-Ga.", "r²SCAN can give a metal moments that are too large, or that the real one lacks, and can choose the wrong order.", "r²SCAN's large moments on Mn made several metals' volumes over 5% too large in our tests."], "structure": {"cell": {"a": 5.916}, "sites": [["Mn", "4a", 0, 0, 0], ["Mn", "4c", 0.25, 0.25, 0.25], ["Ni", "4b", 0.5, 0.5, 0.5], ["Ga", "4d", 0.75, 0.75, 0.75]], "relaxed_in": "r²SCAN", "before_relaxation": {"source": "a calculated one from the Alexandria database", "space_group": "F-43m", "cell": {"a": 5.819}, "sites": [["Mn", "4a", 0, 0, 0], ["Mn", "4c", 0.25, 0.25, 0.25], ["Ni", "4b", 0.5, 0.5, 0.5], ["Ga", "4d", 0.75, 0.75, 0.75]]}}, "values": {"formation_energy_eV_per_atom": -0.257, "energy_above_hull_meV_per_atom": 33, "cohesive_energy_eV_per_atom": 3.74, "band_gap_eV": 0.0, "states_at_fermi_level_per_eV_per_atom": 0.49, "unenhanced_sommerfeld_coefficient_mJ_per_K2_per_mol_of_atoms": 1.16, "density_g_per_cm3": 7.64, "volume_Å3_per_atom": 12.94, "magnetic_order": "ferrimagnetic", "kind_of_order_is_decided_in_this_method": true, "net_moment_μB_per_formula_unit": 0.42, "dimensions_of_bonding": 3, "is_polar": false, "nearest_neighbours_Å": {"Mn–Ga": 2.56, "Mn–Mn": 2.56, "Mn–Ni": 2.56}, "neighbours": {"Mn1": "4 Mn at 2.56 Å, 4 Ga at 2.56 Å and 6 Ni at 2.96 Å", "Mn2": "4 Mn at 2.56 Å, 4 Ni at 2.56 Å and 6 Ga at 2.96 Å", "Ni": "10 Mn (4 at 2.56 and 6 at 2.96 Å) and 4 Ga at 2.56 Å", "Ga": "10 Mn (4 at 2.56 and 6 at 2.96 Å) and 4 Ni at 2.56 Å"}, "lowest_mixture_of_other_formulas": [{"formula": "MnNiGa", "space_group": "P6_3/mmc", "share_of_atoms": 0.5, "formation_energy_eV_per_atom": -0.367, "structure_is_from": "the Materials Project"}, {"formula": "Mn3Ga", "space_group": "I4/mmm", "share_of_atoms": 0.333, "formation_energy_eV_per_atom": -0.172, "structure_is_from": "the Materials Project"}, {"formula": "MnNi", "space_group": "Pm-3m", "share_of_atoms": 0.167, "formation_energy_eV_per_atom": -0.292, "structure_is_from": "the Materials Project"}], "energy_above_that_mixture_meV_per_atom": 33}, "notes_on_the_results": {"notes": ["Another structure of this formula, one from the Materials Project in space group I-4m2, lies 7 meV per atom below the crystal. That structure has a formation energy of −0.263 eV per atom and 12.9 Å³ per atom, and is listed with 4 atoms in its primitive cell. On its own mesh of k-points, that structure's gap is zero in r²SCAN."]}, "run_times": {"relaxation_and_ground_state": ["The learned potential PET-OMat, first guess at the structure, which DFT may not use (4 atoms): 11 s on 4 vCPUs (AMD EPYC).", "r²SCAN single point, 9 runs (spin-polarised): from 7 s (4 atoms, 6×6×6 k-mesh) to 23 s (8 atoms, 512 k-points, light settings) on 4 vCPUs, summing to 2.0 min.", "r²SCAN single point, 2 runs (16 atoms, 256 k-points, spin-polarised, light settings): 7 to 10 s each on 16 vCPUs (AMD EPYC).", "r²SCAN relaxation, 2 runs (4 atoms, 9×9×9 k-mesh, spin-polarised): 12 s (6 steps) and 32 s (7 steps) on 4 vCPUs.", "r²SCAN relaxation, 4 runs (spin-polarised): from 7 s (4 atoms, 16×16×16 k-mesh, 5 steps) to 21 s (8 atoms, 360 k-points, 15 steps) on 16 vCPUs (AMD EPYC), summing to 51 s.", "r²SCAN single point with band energies (4 atoms, 16×16×16 k-mesh, bands at 145 k-points, spin-polarised): 17 s on 4 vCPUs (AMD EPYC).", "Together these used 31 vCPU-minutes."]}}